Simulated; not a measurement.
{"formula": "Bi3FeMo2O12", "space_group": "C2/c", "property": "relaxed structure and ground state", "method": {"name": "RPBE", "program": "dft", "in_general": "The crystal is relaxed with density functional theory in a plane-wave PAW code, using RPBE, a GGA functional, with spin. DFT starts from a learned potential's guess (PET-MAD or PET-OMat) where that lies near the starting structure, and from the starting structure too where the guess goes far. A few collinear magnetic orders are tried wherever a moment survives, and the relaxation keeps the starting symmetry unless such an order lowers it. All this is at 0 K, for perfectly ordered crystals, without zero-point energy, spin–orbit coupling, a Hubbard U or long-range dispersion forces.", "caveats": ["Spin–orbit coupling, which is left out, may narrow or close this gap. In our tests on 266 insulators with bismuth, pooled over methods from PBE and r²SCAN to hybrids and G₀W₀, it took 0.45 eV off the gap in the median, and up to 1.7."]}, "values": {"volume_Å3_per_atom": 15.2, "density_g_per_cm3": 6.47, "formation_energy_eV_per_atom": -1.499, "band_gap_eV": 1.47, "least_direct_gap_eV": 1.49, "magnetic_order": "antiferromagnetic", "net_spin_moment_μB_per_formula_unit": 0.0, "largest_atomic_spin_moment_μB": 3.62}, "structure": {"cell": {"a": 17.281, "b": 12.267, "c": 5.414, "beta": 107.47}, "sites": [["Bi", "4e", 0, 0.17, 0.25], ["Bi", "8f", 0.1518, 0.3931, 0.4064], ["Fe", "4e", 0, 0.6163, 0.25], ["Mo", "8f", 0.1701, 0.1323, 0.9371], ["O", "8f", 0.0481, 0.3048, 0.5233], ["O", "8f", 0.0882, 0.458, -0.0007], ["O", "8f", 0.0943, 0.0544, 0.7227], ["O", "8f", 0.1175, 0.2117, 0.1285], ["O", "8f", 0.2141, 0.2118, 0.7422], ["O", "8f", 0.2491, 0.0482, 0.1452]], "relaxed_in": "RPBE", "starting_structure": "a calculated one from the Materials Project", "before_relaxation": {"space_group": "C2/c", "cell": {"a": 17.137, "b": 11.834, "c": 5.348, "beta": 107.61}, "sites": [["Bi", "4e", 0, 0.1559, 0.25], ["Bi", "8f", 0.1519, 0.3876, 0.41], ["Fe", "4e", 0, 0.6181, 0.25], ["Mo", "8f", 0.1681, 0.1284, 0.9244], ["O", "8f", 0.0498, 0.2967, 0.5293], ["O", "8f", 0.0879, 0.4585, 0.0076], ["O", "8f", 0.0904, 0.0475, 0.6969], ["O", "8f", 0.1158, 0.2095, 0.1231], ["O", "8f", 0.2167, 0.2124, 0.737], ["O", "8f", 0.247, 0.0416, 0.1417]]}}, "notes_on_the_results": {"notes": ["Relaxed Bi₃FeMo₂O₁₂: space group C2/c, 36 atoms in the primitive cell, 15.20 Å³ per atom, 6.47 g/cm³", "Neighbours: Bi1 has 6 O (2 at 2.21, 2 at 2.37 and 2 at 2.95 Å) [2 more O at 3.23 Å]. Bi2 has 8 O at 2.27 to 2.96 Å. Fe has 4 O at 1.93 Å [FeO₄ tetrahedron, angles 101 to 124°]. Mo has 4 O at 1.75 to 1.85 Å [MoO₄ tetrahedron, angles 105 to 115°]. O1 and O2 have 1 Fe at 1.93 Å and 2 Bi at 2.21 to 2.34 Å. O3 has 1 Mo at 1.75 Å and 1 Bi at 2.95 Å (Mo–O–Bi 115°). O4 and O6 have 1 Mo at 1.81 to 1.85 Å and 2 Bi at 2.37 to 2.65 Å. O5 has 1 Mo at 1.77 Å and 2 Bi at 2.87 and 2.96 Å. The shortest Bi–Fe distance is 3.65 Å, Bi–Bi 3.71 Å, Bi–Mo 3.84 Å, Mo–Mo 3.91 Å and Fe–Fe 3.93 Å.", "Formation energy: −1.499 eV per atom, from rhombohedral Bi (space group R-3m), ferromagnetic bcc Fe (space group Im-3m), bcc Mo (space group Im-3m) and O₂ molecules.", "Magnetism: antiferromagnetic, with no net moment. Spins are opposed in half of the Fe–Fe pairs at 3.93 Å and in all at 5.41 Å. The spins form (1 1 −1) layers 1.3 to 3.6 Å apart, two up and two down. The moments within atomic spheres, whose radii are about 0.4 of each atom's shortest bond and so grow with it, are Fe ±3.62, O1 ±0.14, O2 ±0.15 μB.", "This is the lowest state found from ten collinear starts. On the structure relaxed from parallel spins, rougher runs with fewer k-points give the states these energies in meV per Fe, by the share of Fe–Fe pairs that are opposed: this order (half at 3.93 Å and none at 8.87 Å), −11.2; half at 3.93 Å and half at 8.87 Å, −11.1; half at 3.93 Å and all at 8.87 Å, −11.1; all at 3.93 Å and all at 8.87 Å, −3.5; parallel, 0. With each relaxed and with the full k-points, this state lies 11.3 meV per Fe below parallel spins. The list leaves out further states, from −3.4 up.", "Band gap (RPBE): 1.47 eV, indirect. The least direct gap is 1.49 eV. That is in the zone of the magnetic cell, which is twice as large as the crystal's primitive cell and folds its bands. Spin–orbit coupling, which is left out, may narrow or close this gap. In our tests on 266 insulators with bismuth, pooled over methods from PBE and r²SCAN to hybrids and G₀W₀, it took 0.45 eV off the gap in the median, and up to 1.7."]}, "run_times": {"this_calculation": ["The learned potential PET-OMat, first guess at the structure, which DFT may not use (36 atoms): 9 s on 4 vCPUs (Intel Xeon).", "RPBE single point, 8 runs (spin-polarised): from 10 s (36 atoms, 24 k-points) to 19 s (72 atoms, 8 k-points, light settings) on 16 vCPUs (AMD EPYC), summing to 1.7 min.", "RPBE single point, 5 runs (36 atoms, light settings): from 14 s (12 k-points) to 28 s (16 k-points, spin-polarised) on 4 vCPUs (AMD EPYC), summing to 1.9 min.", "RPBE relaxation, 6 runs (spin-polarised): from 16 s (36 atoms, 24 k-points, 2 steps) to 11 min (72 atoms, 48 k-points, 5 steps) on 16 vCPUs, summing to 15 min.", "RPBE single point with band energies, 3 runs (72 atoms, 48 k-points, spin-polarised): from 86 s (bands at 15 k-points) to 3.4 min (bands at 77 k-points) on 16 vCPUs (AMD EPYC), summing to 7.2 min.", "Together these used 6.6 vCPU-hours."]}}